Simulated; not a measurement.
{"formula": "Hg6Si2O7", "space_group": "C2/m", "property": "band gap", "method": {"name": "HSE06, without phonons or spin–orbit coupling, but for the values that name the coupling", "program": "dft", "known_error": "In our tests on 150 semiconductors to which it gave 1 to 4 eV, HSE06 missed the measured gap by 0.3 eV on average, and was up to about 1 eV too narrow in ionic ones."}, "notes": ["HSE06's band edges were sought on its k-mesh, at points where the ground state's bands lie at or near their edges, and where its own levels pointed to a narrower gap. So a place that symmetry doesn't fix is usually taken from those bands, and is only rough.", "The change that spin–orbit coupling makes to the gap is from HSE06 made self-consistent with it.", "Coordinates of k are in the reciprocal axes of the conventional cell."], "structure": {"cell": {"a": 11.818, "b": 7.634, "c": 6.1, "beta": 111.57}, "sites": [["Hg", "4i", 0.3853, 0, 0.9528], ["Hg", "8j", 0.116, 0.26, 0.5831], ["Si", "4i", 0.1474, 0, 0.1031], ["O", "2a", 0, 0, 0], ["O", "4i", 0.1944, 0, 0.8805], ["O", "8j", 0.1937, 0.1766, 0.262]], "relaxed_in": "r²SCAN", "starting_structure": "a measured one from the Crystallography Open Database"}, "values": {"band_gap_eV": 2.36, "gap_type": "indirect", "valence_top_at": "zone-boundary point k = (0.5, 0.5, 0)", "conduction_bottom_at": "near k = (0.56, 0, 0.17)", "least_direct_gap_eV": 2.76, "least_direct_gap_at": "near k = (0.56, 0, 0.17)", "band_gap_with_spin_orbit_eV": 2.38, "least_direct_gap_with_spin_orbit_eV": 2.77}, "ground_state": {"method": "r²SCAN", "program": "dft", "energy_above_hull_meV_per_atom": 0, "band_gap_eV": 1.83, "band_gap_with_spin_orbit_eV": 1.84, "magnetic_order": "none"}, "run_times": {"this_property": ["HSE06 single point with band energies, 2 runs (15 atoms): 15 s (18 k-points, bands at 2 k-points) and 23 s (36 k-points, bands at 7 k-points) on 16 vCPUs (AMD EPYC).", "HSE06+SOC single point with band energies (15 atoms, 18 k-points, bands at 2 k-points): 2.0 min on 32 vCPUs (Intel Xeon).", "Together these used 75 vCPU-minutes."]}}